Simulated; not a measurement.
{"material": "Cmcm CaAg(111) on P4₂/mnm CrO₂(110)", "family": "joints between two conductors", "design": {"substrate": "CrO2", "film": "CaAg", "fit": 1}, "method": "One abrupt interface between two stoichiometric slabs in vacuum, at 0 K, with the film strained to the substrate. Indices are on the axes of each space group's standard setting. Each crystal was relaxed beforehand in r²SCAN+rVV10 in VASP. The learned potential PET-MAD ranked its faces and endings, and with D3 chose the arrangement, and but for magnetic metals and some other magnets set the film's thinning and inner displacements and each slab's far face, which DFT holds as they are. r²SCAN+rVV10 in our DFT code (PAW, 480 eV, dipole correction) relaxed up to 6 Å on each side of the interface, and the same atoms of each slab alone, for up to three pairs of endings. The values are those of the pair with the highest work of separation less the cost of its two cuts, which is the potential's less what the bare slabs gain in DFT.", "check_against_measurements": {"summary": "The works were compared with published values for 30 pairs. The 6 pairs of solid elements, whose values rest on estimated surface energies, were 0.27 J/m² off (root mean square), but the 24 of a metal on a carbide, nitride or boride, mostly measured as liquid drops and then raised by 28% (the median by which the solid metals' calculated surface energies exceed their liquids' measured surface tensions), were 1.3 J/m² too high on average, and their differences hardly beat predicting none (1.15 against 1.26 J/m²). The work functions of 41 faces, nearly all of elements, were 0.31 eV off, and 0.11 eV too low on average. Works between other compounds, and the distance, are unchecked. About a fifth of the library was added after this comparison: most of its magnets, ordered alloys and semimetals, every crystal of over 24 atoms, and those with Pr, Nd or a noble gas.", "properties": {"work of separation": {"bar": "missed, with an error in a change of 1.18 J/m², against a bar of 0.45 and 1.44 for predicting no change", "least_change_taken_as_resolved": "1.45 J/m²"}, "contact potential": {"bar": "missed, with an error in a change of 0.41 eV, against a bar of 0.30 and 0.82 for predicting no change", "least_change_taken_as_resolved": "0.45 eV"}}}, "warnings": ["r²SCAN often makes a magnetic metal's moments too large, as it may CrO₂'s.", "Nothing tests how far the two crystals would react in time, or whether this interface could be grown. Other faces, endings or oxygen contents can give very different values."], "caution": "Some of these results are doubtful; see the notes after them.", "substrate": {"formula": "CrO2", "space_group": "P4_2/mnm", "lattice_lengths_A": [4.406, 4.406, 2.914], "face": "(110)", "cells_in_the_ending": 1, "outer_planes_before_relaxing": "O, Cr₂O₂ at 1.2 Å, O at 2.5 Å", "on_the_relaxed_bare_face": "each element's outermost atom lies at a depth of 0.0 Å for O and 0.9 Å for Cr", "bare_work_function_eV": 6.06}, "film": {"formula": "CaAg", "space_group": "Cmcm", "lattice_lengths_A": [3.979, 11.276, 4.695], "face": "(111)", "cells_in_the_ending": 1, "outer_planes_before_relaxing": "CaAg, CaAg at 0.9 Å, CaAg at 3.0 Å", "on_the_relaxed_bare_face": "each element's outermost atom lies at a depth of 0.0 Å for Ag and 0.1 Å for Ca", "note": "The lattice lengths are the unstrained crystal's, and the bare levels the strained film's.", "bare_work_function_eV": 3.16}, "fit": "2 cells of CaAg(111) on 4 of CrO₂(110), with [1-10] along [001], in 72.6 Å² and 128 atoms; the film is strained by +4.0% and −2.8% in the plane and +0.2% along its normal", "values": {"work_of_separation_J_per_m2": 3.52, "shortest_distance_across_A": 2.14, "contact_potential_eV": -2.9}, "standard_errors": {}, "definitions": {"work_of_separation_J_per_m2": "The energy to part the interface into two relaxed slabs, with the film still strained.", "shortest_distance_across_A": "The shortest distance between an atom of the substrate and one of the film.", "contact_potential_eV": "The film's work function less the substrate's, on the bare faces that join."}, "search": ["the learned potential PET-MAD, with D3's dispersion, relaxed 32 placings, and has a work of separation of 2.45 J/m² for this one", "CrO₂ ends, before relaxing and in one cell of its face, in O, Cr₂O₂ at 1.2 Å, O at 2.5 Å", "CaAg ends, before relaxing and in one cell of its face, in CaAg, CaAg at 0.9 Å, CaAg at 3.0 Å", "the potential has no spin, and was given V in place of Cr", "in the search, magnetic CrO₂ kept its bulk's structure throughout"], "other_endings": [], "bonding": "shortest distance across 2.14 Å (Ca–O, the film's atom first); contacts within 1.17 times their covalent radii and 0.7 Å of both atoms' shortest: Ca–O 16.5 per nm² at 2.14–2.41 Å, Ca–Cr 5.5 per nm² at 2.81–2.82 Å", "magnetism": ["bulk CrO₂ is ferromagnetic, with 2.3 µB on Cr and 2.0 µB for each formula unit, which came lowest from 7 collinear starts in VASP's r²SCAN before it was relaxed, by 91 meV for each magnetic atom; longer and non-collinear orders weren't tried, and the real crystal's may differ", "in our DFT code's spheres, which differ from VASP's, its magnetic atoms nearest the interface have 1.9 to 2.1 µB on Cr, against 0.9 to 2.0 µB on Cr at the bare face; inside the slab they have 1.8 µB on Cr", "with spins started as in the bulk, the joined cell has 69.6 µB, and its parts 64.0"], "moments_of_the_structures_atoms_bohr_magnetons": [-0.35, 2.1, 1.73, -0.1, -0.1, -0.1, -0.1, 1.84, 1.85, -0.11, -0.11, -0.11, -0.08, 1.9, 1.91, -0.09, -0.09, -0.09, -0.11, 2.05, 2.11, -0.04, -0.0, 0.0, -0.36, 2.1, 1.73, -0.1, -0.1, -0.1, -0.11, 1.84, 1.85, -0.11, -0.11, -0.11, -0.09, 1.89, 1.92, -0.09, -0.09, -0.11, -0.1, 1.89, 2.08, -0.0, -0.03, 0.0, -0.36, 2.1, 1.73, -0.1, -0.1, -0.1, -0.11, 1.84, 1.85, -0.11, -0.11, -0.11, -0.09, 1.9, 1.91, -0.09, -0.09, -0.1, -0.1, 1.95, 2.11, -0.04, -0.02, 0.0, -0.35, 2.1, 1.73, -0.1, -0.1, -0.1, -0.1, 1.84, 1.85, -0.11, -0.11, -0.11, -0.09, 1.9, 1.93, -0.09, -0.09, -0.1, -0.1, 2.02, 2.1, -0.0, -0.01, 0.0, 0.0, 0.0, 0.0, 0.0, 0.0, 0.0, 0.0, 0.0, -0.0, -0.0, -0.0, -0.0, -0.0, 0.0, 0.0, -0.0, 0.0, 0.0, 0.0, 0.0, 0.0, 0.0, 0.0, 0.0, 0.0, 0.0, -0.0, 0.0, -0.0, 0.0, 0.0, 0.0], "structure": {"cell_A": [[-5.828, 0.0, 0.0], [-2.914, -12.463, 0.0], [0.0, 0.0, 35.84]], "symbols": "O Cr Cr O O O O Cr Cr O O O O Cr Cr O O O O Cr Cr O O O O Cr Cr O O O O Cr Cr O O O O Cr Cr O O O O Cr Cr O O O O Cr Cr O O O O Cr Cr O O O O Cr Cr O O O O Cr Cr O O O O Cr Cr O O O O Cr Cr O O O O Cr Cr O O O O Cr Cr O O O Ag Ca Ca Ag Ag Ca Ca Ag Ag Ca Ca Ag Ag Ca Ca Ag Ag Ca Ca Ag Ag Ca Ca Ag Ag Ca Ca Ag Ag Ca Ca Ag", "substrate_atoms": 96, "positions_from_the_learned_potential_A": [[-5.83, -6.23, 6.62], [-5.83, -3.12, 7.85], [-4.37, -6.23, 7.85], [-4.37, -4.35, 7.85], [-4.37, -1.89, 7.85], [-5.83, -6.23, 9.08], [-5.83, -3.12, 9.73], [-5.83, -6.23, 10.96], [-4.37, -3.12, 10.96], [-4.37, -1.23, 10.96], [-4.37, -5.0, 10.96], [-5.83, -3.12, 12.19], [-5.83, -6.23, 12.85], [-5.83, -3.12, 14.08], [-4.37, -6.23, 14.08], [-4.37, -4.35, 14.08], [-4.37, -1.89, 14.08], [-5.83, -6.23, 15.31], [-5.83, -3.12, 15.97], [-5.83, -6.23, 17.2], [-4.37, -3.12, 17.2], [-4.37, -1.23, 17.2], [-4.37, -5.0, 17.2], [-5.83, -3.12, 18.43], [-2.91, -6.23, 6.62], [-2.91, -3.12, 7.85], [-1.46, -6.23, 7.85], [-1.46, -4.35, 7.85], [-1.46, -1.89, 7.85], [-2.91, -6.23, 9.08], [-2.91, -3.12, 9.73], [-2.91, -6.23, 10.96], [-1.46, -3.12, 10.96], [-1.46, -1.23, 10.96], [-1.46, -5.0, 10.96], [-2.91, -3.12, 12.19], [-2.91, -6.23, 12.85], [-2.91, -3.12, 14.08], [-1.46, -6.23, 14.08], [-1.46, -4.35, 14.08], [-1.46, -1.89, 14.08], [-2.91, -6.23, 15.31], [-2.91, -3.12, 15.97], [-2.91, -6.23, 17.2], [-1.46, -3.12, 17.2], [-1.46, -1.23, 17.2], [-1.46, -5.0, 17.2], [-2.91, -3.12, 18.43], [-2.91, 0.0, 6.62], [-5.83, -9.35, 7.85], [-1.46, 0.0, 7.85], [-4.37, -10.58, 7.85], [-4.37, -8.12, 7.85], [-2.91, 0.0, 9.08], [-5.83, -9.35, 9.73], [-2.91, 0.0, 10.96], [-4.37, -9.35, 10.96], [-4.37, -7.46, 10.96], [-4.37, -11.23, 10.96], [-5.83, -9.35, 12.19], [-2.91, 0.0, 12.85], [-5.83, -9.35, 14.08], [-1.46, 0.0, 14.08], [-4.37, -10.58, 14.08], [-4.37, -8.12, 14.08], [-2.91, 0.0, 15.31], [-5.83, -9.35, 15.97], [-2.91, 0.0, 17.2], [-4.37, -9.35, 17.2], [-4.37, -7.46, 17.2], [-4.37, -11.23, 17.2], [-5.83, -9.35, 18.43], [0.0, 0.0, 6.62], [-2.91, -9.35, 7.85], [-4.37, 0.0, 7.85], [-7.29, -10.58, 7.85], [-7.29, -8.12, 7.85], [0.0, 0.0, 9.08], [-2.91, -9.35, 9.73], [0.0, 0.0, 10.96], [-7.29, -9.35, 10.96], [-7.29, -7.46, 10.96], [-7.29, -11.23, 10.96], [-2.91, -9.35, 12.19], [0.0, 0.0, 12.85], [-2.91, -9.35, 14.08], [-4.37, 0.0, 14.08], [-7.29, -10.58, 14.08], [-7.29, -8.12, 14.08], [0.0, 0.0, 15.31], [-2.91, -9.35, 15.97], [0.0, 0.0, 17.2], [-7.29, -9.35, 17.2], [-7.29, -7.46, 17.2], [-7.29, -11.23, 17.2], [-2.91, -9.35, 18.43], [-1.67, -0.77, 29.22], [-3.17, -10.27, 29.1], [-4.6, -1.5, 28.49], [-6.09, -11.03, 28.33], [-3.07, -3.3, 26.44], [-1.65, -0.36, 26.23], [-7.44, -10.28, 25.59], [-4.57, -1.09, 25.38], [-6.03, -12.17, 23.22], [-3.0, -3.11, 23.42], [-0.25, -0.32, 22.82], [-5.99, -3.66, 22.29], [-4.12, -1.7, 21.22], [-4.43, -10.5, 19.77], [-1.4, -1.91, 19.73], [-7.51, -11.89, 19.95], [-3.12, -7.01, 29.22], [-1.71, -4.04, 29.1], [-6.06, -7.73, 28.49], [-4.64, -4.8, 28.33], [-4.53, -9.53, 26.44], [-3.11, -6.59, 26.23], [-5.98, -4.04, 25.59], [-6.02, -7.32, 25.38], [-4.56, -5.84, 23.46], [-4.6, -9.17, 23.33], [-1.66, -6.67, 22.78], [-7.54, -10.03, 22.23], [-4.54, -7.13, 20.97], [-4.31, -4.36, 19.72], [-7.32, -8.25, 19.73], [-1.35, -5.34, 20.2]], "relaxed_positions_A": [[-5.83, -6.23, 6.62], [-5.83, -3.12, 7.85], [-4.37, -6.23, 7.85], [-4.37, -4.35, 7.85], [-4.37, -1.89, 7.85], [-5.83, -6.23, 9.08], [-5.83, -3.12, 9.73], [-5.83, -6.23, 10.96], [-4.37, -3.12, 10.96], [-4.37, -1.23, 10.96], [-4.37, -5.0, 10.96], [-5.83, -3.12, 12.19], [-5.83, -6.23, 12.85], [-5.82, -3.12, 14.08], [-4.38, -6.23, 14.04], [-4.37, -4.34, 14.07], [-4.37, -1.88, 14.11], [-5.83, -6.22, 15.31], [-5.81, -3.16, 16.01], [-5.82, -6.25, 17.09], [-4.35, -3.09, 17.2], [-4.37, -1.2, 17.33], [-4.34, -5.04, 17.51], [-5.8, -3.17, 18.61], [-2.91, -6.23, 6.62], [-2.91, -3.12, 7.85], [-1.46, -6.23, 7.85], [-1.46, -4.35, 7.85], [-1.46, -1.89, 7.85], [-2.91, -6.23, 9.08], [-2.91, -3.12, 9.73], [-2.91, -6.23, 10.96], [-1.46, -3.12, 10.96], [-1.46, -1.23, 10.96], [-1.46, -5.0, 10.96], [-2.91, -3.12, 12.19], [-2.91, -6.23, 12.85], [-2.91, -3.12, 14.08], [-1.45, -6.23, 14.04], [-1.45, -4.34, 14.08], [-1.45, -1.89, 14.1], [-2.91, -6.22, 15.3], [-2.89, -3.14, 16.01], [-2.92, -6.25, 17.04], [-1.43, -3.2, 17.2], [-1.43, -1.24, 17.44], [-1.47, -5.08, 17.43], [-2.85, -3.08, 18.62], [-2.91, 0.0, 6.62], [-5.83, -9.35, 7.85], [-1.46, 0.0, 7.85], [-4.37, -10.58, 7.85], [-4.37, -8.12, 7.85], [-2.91, 0.0, 9.08], [-5.83, -9.35, 9.73], [-2.91, 0.0, 10.96], [-4.37, -9.35, 10.96], [-4.37, -7.46, 10.96], [-4.37, -11.23, 10.96], [-5.83, -9.35, 12.19], [-2.91, 0.0, 12.85], [-5.84, -9.35, 14.08], [-1.46, -0.0, 14.04], [-4.38, -10.58, 14.07], [-4.38, -8.12, 14.11], [-2.9, 0.02, 15.32], [-5.84, -9.39, 16.01], [-2.92, -0.03, 17.08], [-4.4, -9.33, 17.22], [-4.36, -7.44, 17.33], [-4.41, -11.29, 17.63], [-5.9, -9.3, 18.61], [0.0, 0.0, 6.62], [-2.91, -9.35, 7.85], [-4.37, 0.0, 7.85], [-7.29, -10.58, 7.85], [-7.29, -8.12, 7.85], [0.0, 0.0, 9.08], [-2.91, -9.35, 9.73], [0.0, 0.0, 10.96], [-7.29, -9.35, 10.96], [-7.29, -7.46, 10.96], [-7.29, -11.23, 10.96], [-2.91, -9.35, 12.19], [0.0, 0.0, 12.85], [-2.93, -9.35, 14.08], [-4.38, 0.01, 14.05], [-7.29, -10.58, 14.08], [-7.3, -8.12, 14.11], [-0.01, 0.03, 15.32], [-2.94, -9.41, 16.01], [0.0, -0.01, 17.09], [-7.31, -9.42, 17.19], [-7.31, -7.46, 17.42], [-7.28, -11.29, 17.47], [-2.94, -9.37, 18.63], [-1.54, -0.5, 29.28], [-3.04, -10.0, 29.16], [-4.47, -1.23, 28.54], [-5.97, -10.76, 28.38], [-2.95, -3.03, 26.49], [-1.53, -0.09, 26.28], [-7.31, -10.01, 25.65], [-4.44, -0.82, 25.43], [-5.91, -11.95, 23.23], [-2.93, -2.8, 23.39], [-0.09, -0.15, 22.83], [-5.84, -3.36, 22.35], [-4.06, -1.36, 21.01], [-4.5, -10.35, 19.84], [-1.31, -1.82, 19.65], [-7.54, -11.4, 19.93], [-3.0, -6.74, 29.28], [-1.58, -3.77, 29.16], [-5.93, -7.46, 28.54], [-4.51, -4.53, 28.38], [-4.41, -9.26, 26.49], [-2.98, -6.32, 26.28], [-5.86, -3.77, 25.65], [-5.9, -7.06, 25.43], [-4.45, -5.56, 23.54], [-4.48, -9.01, 23.44], [-1.56, -6.45, 22.8], [-7.43, -9.78, 22.33], [-4.59, -7.04, 21.18], [-4.24, -4.32, 19.72], [-7.38, -8.03, 19.64], [-1.28, -4.95, 20.24]], "largest_force_eV_per_A": 0.059}, "notes_on_the_results": {"warnings": ["Of CrO₂'s 32 moments, 2 collapsed in its slab alone. No other order was tried, and the values belong to those states.", "The joined cell has rearranged, moving an atom of Ca in CaAg by 1.6 Å, and another search could end elsewhere."]}, "run_times": ["structure search with the learned potential PET-MAD and D3 (128 atoms): 201 s on 16 vCPUs (AMD EPYC).", "r²SCAN+rVV10 relaxation of a slab in our DFT code, 5 runs (32 to 128 atoms): 84 to 3,943 s each on 16 vCPUs (Intel Xeon).", "r²SCAN+rVV10 single point of a slab in our DFT code (128 atoms): 341 s on 60 vCPUs (AMD EPYC).", "r²SCAN+rVV10 single point of a slab in our DFT code, 2 runs (32 to 96 atoms): 99 to 500 s each on 16 vCPUs (Intel Xeon)."]}